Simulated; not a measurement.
{"formula": "GaAlS2", "space_group": "C2/c", "property": "electric field gradients and quadrupole couplings", "method": {"name": "r²SCAN+rVV10", "program": "dft", "known_error": "In our tests on 74 crystals, 83 quadrupole couplings of various elements lay typically 10% from the measured ones, and within 25% four times in five, though small ones can be far off."}, "notes": ["The gradients are for atoms at rest. Vzz is the tensor's principal value of largest size. A coupling is the size of eQVzz/h, for the isotope's tabulated quadrupole moment Q (Stone, IAEA, INDC(NDS)-0833, 2021). A site's number counts its element's sites in the structure's order.", "The remaining notes are on the crystal's structure and ground state.", "The gap in r²SCAN+rVV10 is typically 20 to 30% too narrow, by our tests."], "caution": "Some of these results are doubtful; see the notes after them.", "values": {"sites": {"Ga1": {"Vzz_1e21_V_per_m2": -3.24, "asymmetry": 0.4, "isotope": "69Ga", "quadrupole_coupling_size_MHz": 13.4, "highest_NQR_line_MHz": 6.88}, "Ga2": {"Vzz_1e21_V_per_m2": -3.01, "asymmetry": 0.29, "isotope": "69Ga", "quadrupole_coupling_size_MHz": 12.4, "highest_NQR_line_MHz": 6.3}, "Al1": {"Vzz_1e21_V_per_m2": 0.75, "asymmetry": 0.67, "Vzz_axis": "at 72° to its shortest bond (to S)", "isotope": "27Al", "quadrupole_coupling_size_MHz": 2.67, "highest_NQR_line_MHz": 0.746}, "Al2": {"Vzz_1e21_V_per_m2": -0.64, "asymmetry": 0.87, "Vzz_axis": "at 49° to its shortest bond (to S)", "isotope": "27Al", "quadrupole_coupling_size_MHz": 2.28, "highest_NQR_line_MHz": 0.615}, "S1": {"Vzz_1e21_V_per_m2": -6.14, "asymmetry": 0.49, "isotope": "33S", "quadrupole_coupling_size_MHz": 10.3, "highest_NQR_line_MHz": 5.36}, "S2": {"Vzz_1e21_V_per_m2": 2.89, "asymmetry": 0.59, "isotope": "33S", "quadrupole_coupling_size_MHz": 4.86, "highest_NQR_line_MHz": 2.57}, "S3": {"Vzz_1e21_V_per_m2": -4.1, "asymmetry": 0.79, "isotope": "33S", "quadrupole_coupling_size_MHz": 6.88, "highest_NQR_line_MHz": 3.78}, "S4": {"Vzz_1e21_V_per_m2": 4.11, "asymmetry": 0.58, "isotope": "33S", "quadrupole_coupling_size_MHz": 6.9, "highest_NQR_line_MHz": 3.64}, "S5": {"Vzz_1e21_V_per_m2": 3.38, "asymmetry": 0.53, "isotope": "33S", "quadrupole_coupling_size_MHz": 5.68, "highest_NQR_line_MHz": 2.97}}}, "structure": {"cell": {"a": 10.19, "b": 10.143, "c": 14.58, "beta": 98.09}, "sites": [["Ga", "8f", 0.0732, 0.2166, 0.384], ["Ga", "8f", 0.2341, 0.111, 0.8806], ["Al", "8f", 0.1026, 0.1981, 0.6603], ["Al", "8f", 0.1423, 0.4471, 0.8409], ["S", "4e", 0, 0.4249, 0.25], ["S", "4e", 0, 0.9387, 0.25], ["S", "8f", 0.0519, 0.3083, 0.9354], ["S", "8f", 0.2275, 0.0894, 0.5691], ["S", "8f", 0.2457, 0.1838, 0.2458]], "relaxed_in": "r²SCAN+rVV10", "starting_structure": "a calculated one from the Alexandria database"}, "ground_state": {"method": "r²SCAN+rVV10", "program": "dft", "energy_above_hull_meV_per_atom": 167, "magnetic_order": "none"}, "notes_on_the_results": {"notes": ["By Löwdin's projections, Al1's p orbital along the axis of Vzz holds 0.52 electrons, and the two across it 0.54 each on average; Al2's p orbital along the axis of Vzz holds 0.55 electrons, and the two across it 0.53 each on average. These counts move charge from anions to cations, so they compare only between sites with like neighbours, and to about 0.03 electron. In our tests an imbalance of under 0.2 electron followed the gradient poorly.", "Where the asymmetry is near 1, Vzz's sign and axis say little."]}, "run_times": {"this_property": ["r²SCAN+rVV10 single point with electric field gradients (32 atoms, 64 k-points): 23 s on 16 vCPUs (AMD EPYC).", "r²SCAN+rVV10 single point (32 atoms, 64 k-points): 27 s on 16 vCPUs (AMD EPYC).", "Together these used 13 vCPU-minutes."]}}